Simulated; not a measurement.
{"material": "Mo₂N on H-terminated diamond(001)", "family": "contacts to diamond", "design": {"semiconductor": "diamond", "face": "(001)", "contact": "Mo2N", "termination": "H"}, "name": "Mo₂N on H-terminated diamond(001)", "semiconductor": "diamond", "semiconductor_face": "(001)", "contact": "Mo2N", "contact_structure": "relaxed from COD 1541975", "contact_space_group": "I4_1/amd", "spin": "none, so any magnetic order is left out", "terminating_element": "H", "segregated_element": null, "method": "Periodic cells of alternating semiconductor and contact, each with two interfaces and its own orientation of the contact, which takes the strain. The learned potential PET-MAD chose each cell's endings and arrangement. The DFT code then relaxed all but the semiconductor's middle in r²SCAN (PAW, 480 eV). A barrier joins r²SCAN's Fermi level to the bulk's HSE06 band edges through the electrostatic potential in that middle, with spin–orbit coupling in the valence edge. It and the interface energy are means of the cell's two interfaces. The interface energy is against the bulk semiconductor and the strained contact, whose strain energy is the learned potential's, at the chemical potentials given, which are in the middle of any range that is left free, and against the pure element for any added atoms. That with no reservoir has each cell at the potentials that favour it least, of those that the two crystals allow. A relaxation has settled once its forces are under 0.12 eV/Å and the next step promises under 0.03 eV, or once they are under 0.35 eV/Å and two steps have gained under 0.03 eV.", "check_against_measurements": {"summary": "This method failed its comparison with measurements on such contacts. Against published hole barriers of 38 contacts on bare or terminated diamond, it was 0.62 eV off (root mean square), and 0.31 eV too high on average. The difference between two contacts or terminations was 0.66 eV off, which ties with the 0.67 eV of predicting none. Compounds and interface energies are unchecked. That comparison came before terminated faces were made to keep their order, and a rerun of most of those cases was no better. The calculated gap is 5.30 eV, against a measured 5.47 (as quoted by Baumann and Nemanich, Journal of Applied Physics 83, 2072, 1998). So these values are this method's, and aren't known to be a real contact's.", "properties": {}}, "electron_barrier_eV": 4.83, "hole_barrier_eV": 0.46, "hse06_band_gap_eV": 5.3, "values_are": "means over the cells", "cells_without_a_result": 0, "barrier_standard_error_eV": 0.1, "barrier_standard_error_is": "from the 0.14 eV by which such a contact's cells usually scatter", "chemical_potentials_against_the_elements_eV": {"C": 0.0, "Mo": -0.24, "N": -0.48}, "cells": [{"contact_face": "(211)", "contact_strains_percent": [2.9, -4.7], "area_angstrom2": 38.0, "formula": "C120H12Mo26N14", "electron_barrier_eV": 4.88, "hole_barrier_eV": 0.42, "k_mesh": [6, 4, 1], "largest_force_eV_per_angstrom": 0.175, "relaxation_settled": true, "thickest_mixed_layer_angstrom": 0.0, "contact_atoms": 40, "contact_atoms_over_3.6_angstrom_from_the_semiconductors": 38, "structure_from_the_learned_potential": {"lattice_angstrom": [[5.035, 0.0, 0.0], [0.0, 7.553, 0.0], [0.273, 2.997, 35.026]], "species": ["Mo", "Mo", "Mo", "Mo", "N", "Mo", "N", "Mo", "N", "H", "H", "H", "H", "H", "H", "C", "C", "C", "C", "C", "C", "C", "C", "C", "C", "C", "C", "C", "C", "C", "C", "C", "C", "C", "C", "C", "C", "C", "C", "C", "C", "C", "C", "C", "C", "C", "C", "C", "C", "C", "C", "C", "C", "C", "C", "C", "C", "C", "C", "C", "C", "C", "C", "C", "C", "C", "C", "C", "C", "C", "C", "C", "C", "C", "C", "C", "C", "C", "C", "C", "C", "C", "C", "C", "C", "C", "C", "C", "C", "C", "C", "C", "C", "C", "C", "C", "C", "C", "C", "C", "C", "C", "C", "C", "C", "C", "C", "C", "C", "C", "C", "C", "C", "C", "C", "C", "C", "C", "C", "C", "C", "C", "C", "C", "C", "C", "C", "C", "C", "C", "C", "C", "C", "C", "C", "H", "H", "H", "H", "H", "H", "N", "Mo", "N", "Mo", "N", "Mo", "Mo", "Mo", "Mo", "N", "Mo", "Mo", "N", "Mo", "Mo", "N", "Mo", "Mo", "N", "Mo", "Mo", "N", "Mo", "Mo", "N", "Mo", "Mo", "N", "Mo", "Mo", "N"], "cartesian_positions_angstrom": [[0.579, 4.594, -14.371], [4.587, 1.856, -14.144], [3.66, 6.776, -13.502], [2.969, 4.088, -13.245], [0.304, 0.367, -12.993], [2.017, 1.566, -12.795], [1.244, 4.288, -12.393], [1.329, 6.276, -12.316], [2.77, 0.014, -11.875], [3.801, 3.764, -9.838], [1.232, 3.772, -9.837], [3.797, 6.312, -9.831], [1.242, 1.257, -9.826], [1.265, 6.298, -9.827], [3.8, 1.248, -9.839], [4.229, 3.772, -8.83], [4.228, 6.298, -8.826], [0.811, 3.774, -8.832], [0.804, 1.262, -8.823], [4.226, 1.26, -8.832], [0.809, 6.293, -8.822], [1.17, 5.032, -8.018], [3.874, 5.033, -8.017], [3.872, 0.004, -8.016], [1.166, 0.002, -8.018], [1.165, 2.519, -8.013], [3.872, 2.515, -8.016], [2.519, -0.002, -7.208], [2.52, 5.034, -7.205], [2.519, 2.519, -7.206], [5.04, 5.036, -7.028], [5.036, 2.516, -7.029], [-0.002, 7.553, -7.03], [2.52, 3.777, -6.275], [2.518, 6.294, -6.277], [2.519, 1.258, -6.282], [5.038, 3.776, -6.178], [5.036, 6.295, -6.176], [-0.001, 1.256, -6.179], [3.768, 3.773, -5.336], [3.766, 6.293, -5.339], [1.271, 6.298, -5.338], [3.764, 1.259, -5.341], [1.273, 3.779, -5.338], [1.273, 1.262, -5.338], [3.763, 5.032, -4.451], [3.764, 0.001, -4.452], [1.272, 5.04, -4.452], [1.273, 2.521, -4.451], [3.762, 2.514, -4.45], [1.274, 0.001, -4.45], [2.518, 0.0, -3.561], [2.518, 2.518, -3.561], [2.518, 5.036, -3.561], [0.0, 0.0, -3.561], [0.0, 2.518, -3.561], [0.0, 5.036, -3.561], [2.518, 1.259, -2.67], [2.518, 3.777, -2.67], [2.518, 6.294, -2.67], [0.0, 1.259, -2.67], [0.0, 3.777, -2.67], [5.036, 6.294, -2.67], [3.777, 6.294, -1.78], [3.777, 1.259, -1.78], [3.777, 3.777, -1.78], [1.259, 6.294, -1.78], [1.259, 1.259, -1.78], [1.259, 3.777, -1.78], [3.777, 7.553, -0.89], [3.777, 2.518, -0.89], [3.777, 5.036, -0.89], [1.259, 7.553, -0.89], [1.259, 2.518, -0.89], [1.259, 5.036, -0.89], [0.0, 5.036, 0.0], [0.0, 0.0, 0.0], [0.0, 2.518, 0.0], [2.518, 5.036, 0.0], [2.518, 0.0, 0.0], [2.518, 2.518, 0.0], [0.0, 6.294, 0.89], [0.0, 1.259, 0.89], [0.0, 3.777, 0.89], [2.518, 6.294, 0.89], [2.518, 1.259, 0.89], [2.518, 3.777, 0.89], [1.259, 3.777, 1.78], [1.259, 6.294, 1.78], [1.259, 1.259, 1.78], [3.777, 3.777, 1.78], [3.777, 6.294, 1.78], [3.777, 1.259, 1.78], [1.259, 5.036, 2.67], [1.259, 7.553, 2.67], [1.259, 2.518, 2.67], [3.777, 5.036, 2.67], [3.777, 7.553, 2.67], [3.777, 2.518, 2.67], [2.518, 2.518, 3.561], [2.518, 5.036, 3.561], [2.518, 0.0, 3.561], [5.036, 2.518, 3.561], [5.036, 5.036, 3.561], [5.036, 0.0, 3.561], [2.511, 1.259, 4.446], [2.507, 6.294, 4.452], [5.047, 1.259, 4.451], [2.506, 3.778, 4.449], [0.012, 6.294, 4.451], [0.007, 3.776, 4.453], [3.777, 1.262, 5.289], [3.778, 6.297, 5.293], [3.772, 3.776, 5.294], [1.263, 1.26, 5.385], [1.258, 6.299, 5.392], [1.257, 3.778, 5.39], [3.775, 2.518, 6.144], [3.772, 0.004, 6.142], [3.773, 5.036, 6.142], [1.257, 0.006, 6.315], [1.256, 2.517, 6.316], [1.259, 5.038, 6.313], [4.938, 2.52, 7.132], [2.609, 2.529, 7.13], [4.94, 7.554, 7.124], [2.606, -0.002, 7.129], [2.607, 5.038, 7.126], [4.94, 5.035, 7.128], [4.586, 1.257, 7.942], [2.966, 3.786, 7.946], [2.969, 1.264, 7.927], [4.588, 6.298, 7.936], [2.968, 6.292, 7.94], [4.583, 3.779, 7.94], [5.02, 1.24, 8.944], [2.52, 1.259, 8.936], [2.544, 3.787, 8.951], [5.02, 6.309, 8.938], [5.006, 3.786, 8.95], [2.531, 6.299, 8.941], [0.991, 7.535, 10.979], [2.428, 1.291, 11.423], [2.507, 3.284, 11.486], [1.751, 5.984, 11.888], [3.452, 7.188, 12.094], [0.78, 3.466, 12.348], [0.101, 0.784, 12.594], [4.197, 5.701, 13.243], [3.174, 2.961, 13.47], [4.926, 4.002, 14.095], [2.411, 0.176, 13.953], [1.714, 5.073, 14.489], [4.101, 1.392, 14.488], [0.873, 2.405, 14.977], [4.83, 7.164, 15.394], [1.551, 0.65, 15.833], [4.103, 4.532, 15.935], [3.256, 1.752, 16.385], [0.846, 5.613, 16.314], [2.566, 6.708, 16.855], [1.457, 3.846, 17.27], [3.173, 4.939, 17.81], [0.768, 1.246, 17.739], [4.955, 6.016, 18.192], [2.468, 2.35, 18.292], [4.229, 3.39, 18.736], [3.154, 0.596, 19.144], [4.959, 1.608, 19.639], [2.311, 5.485, 19.633], [1.619, 2.819, 20.176], [4.137, 6.556, 20.034]]}, "structure_relaxed_in_r2scan": {"lattice_angstrom": [[5.035, 0.0, 0.0], [0.0, 7.553, 0.0], [0.33, 3.007, 35.174]], "species": ["Mo", "Mo", "Mo", "Mo", "N", "Mo", "N", "Mo", "N", "H", "H", "H", "H", "H", "H", "C", "C", "C", "C", "C", "C", "C", "C", "C", "C", "C", "C", "C", "C", "C", "C", "C", "C", "C", "C", "C", "C", "C", "C", "C", "C", "C", "C", "C", "C", "C", "C", "C", "C", "C", "C", "C", "C", "C", "C", "C", "C", "C", "C", "C", "C", "C", "C", "C", "C", "C", "C", "C", "C", "C", "C", "C", "C", "C", "C", "C", "C", "C", "C", "C", "C", "C", "C", "C", "C", "C", "C", "C", "C", "C", "C", "C", "C", "C", "C", "C", "C", "C", "C", "C", "C", "C", "C", "C", "C", "C", "C", "C", "C", "C", "C", "C", "C", "C", "C", "C", "C", "C", "C", "C", "C", "C", "C", "C", "C", "C", "C", "C", "C", "C", "C", "C", "C", "C", "C", "H", "H", "H", "H", "H", "H", "N", "Mo", "N", "Mo", "N", "Mo", "Mo", "Mo", "Mo", "N", "Mo", "Mo", "N", "Mo", "Mo", "N", "Mo", "Mo", "N", "Mo", "Mo", "N", "Mo", "Mo", "N", "Mo", "Mo", "N", "Mo", "Mo", "N"], "cartesian_positions_angstrom": [[0.53, 4.577, -14.395], [4.482, 1.823, -14.254], [3.563, 6.814, -13.604], [2.897, 4.047, -13.284], [0.272, 0.335, -13.118], [2.011, 1.573, -12.987], [1.221, 4.436, -12.389], [1.252, 6.337, -12.319], [2.749, 0.001, -11.976], [3.805, 3.775, -9.848], [1.233, 3.774, -9.839], [3.798, 6.3, -9.843], [1.243, 1.257, -9.832], [1.254, 6.295, -9.832], [3.802, 1.257, -9.839], [4.227, 3.777, -8.838], [4.222, 6.293, -8.835], [0.812, 3.774, -8.83], [0.811, 1.259, -8.826], [4.226, 1.262, -8.833], [0.807, 6.292, -8.819], [1.174, 5.031, -8.02], [3.869, 5.033, -8.025], [3.873, 0.001, -8.026], [1.176, 0.0, -8.021], [1.172, 2.517, -8.02], [3.87, 2.521, -8.023], [2.526, 0.001, -7.217], [2.522, 5.036, -7.213], [2.521, 2.516, -7.214], [5.037, 5.033, -7.03], [5.038, 2.514, -7.03], [0.003, 7.55, -7.03], [2.521, 3.776, -6.287], [2.519, 6.296, -6.288], [2.521, 1.257, -6.286], [5.038, 3.773, -6.18], [5.038, 6.292, -6.179], [0.004, 1.256, -6.178], [3.766, 3.777, -5.34], [3.765, 6.294, -5.341], [1.275, 6.295, -5.34], [3.766, 1.258, -5.34], [1.274, 3.778, -5.341], [1.276, 1.261, -5.338], [3.763, 5.036, -4.451], [3.762, -0.0, -4.451], [1.272, 5.036, -4.451], [1.273, 2.52, -4.45], [3.763, 2.518, -4.451], [1.273, 0.001, -4.451], [2.518, 0.0, -3.561], [2.518, 2.518, -3.561], [2.518, 5.036, -3.561], [0.0, 0.0, -3.561], [0.0, 2.518, -3.561], [0.0, 5.036, -3.561], [2.518, 1.259, -2.67], [2.518, 3.777, -2.67], [2.518, 6.294, -2.67], [0.0, 1.259, -2.67], [0.0, 3.777, -2.67], [5.036, 6.294, -2.67], [3.777, 6.294, -1.78], [3.777, 1.259, -1.78], [3.777, 3.777, -1.78], [1.259, 6.294, -1.78], [1.259, 1.259, -1.78], [1.259, 3.777, -1.78], [3.777, 7.553, -0.89], [3.777, 2.518, -0.89], [3.777, 5.036, -0.89], [1.259, 7.553, -0.89], [1.259, 2.518, -0.89], [1.259, 5.036, -0.89], [0.0, 5.036, 0.0], [0.0, 0.0, 0.0], [0.0, 2.518, 0.0], [2.518, 5.036, 0.0], [2.518, 0.0, 0.0], [2.518, 2.518, 0.0], [0.0, 6.294, 0.89], [0.0, 1.259, 0.89], [0.0, 3.777, 0.89], [2.518, 6.294, 0.89], [2.518, 1.259, 0.89], [2.518, 3.777, 0.89], [1.259, 3.777, 1.78], [1.259, 6.294, 1.78], [1.259, 1.259, 1.78], [3.777, 3.777, 1.78], [3.777, 6.294, 1.78], [3.777, 1.259, 1.78], [1.259, 5.036, 2.67], [1.259, 7.553, 2.67], [1.259, 2.518, 2.67], [3.777, 5.036, 2.67], [3.777, 7.553, 2.67], [3.777, 2.518, 2.67], [2.518, 2.518, 3.561], [2.518, 5.036, 3.561], [2.518, 0.0, 3.561], [5.036, 2.518, 3.561], [5.036, 5.036, 3.561], [5.036, 0.0, 3.561], [2.507, 1.259, 4.45], [2.509, 6.294, 4.451], [5.043, 1.259, 4.449], [2.507, 3.777, 4.451], [0.008, 6.295, 4.452], [0.008, 3.776, 4.451], [3.776, 1.262, 5.29], [3.776, 6.297, 5.295], [3.775, 3.78, 5.293], [1.257, 1.263, 5.391], [1.259, 6.298, 5.396], [1.257, 3.78, 5.394], [3.773, 2.518, 6.141], [3.778, 0.005, 6.141], [3.777, 5.038, 6.143], [1.257, 0.006, 6.321], [1.261, 2.52, 6.321], [1.261, 5.038, 6.324], [4.945, 2.522, 7.13], [2.605, 2.522, 7.137], [4.946, 7.557, 7.132], [2.606, 0.001, 7.131], [2.609, 5.038, 7.135], [4.946, 5.04, 7.135], [4.59, 1.264, 7.94], [2.962, 3.78, 7.946], [2.969, 1.26, 7.935], [4.586, 6.299, 7.942], [2.965, 6.297, 7.943], [4.584, 3.779, 7.94], [5.011, 1.255, 8.948], [2.523, 1.26, 8.949], [2.54, 3.779, 8.953], [5.011, 6.305, 8.948], [5.006, 3.781, 8.951], [2.532, 6.298, 8.949], [0.989, 7.548, 11.064], [2.488, 1.215, 11.406], [2.515, 3.118, 11.473], [1.727, 5.974, 12.073], [3.465, 7.214, 12.204], [0.84, 3.495, 12.37], [0.173, 0.732, 12.689], [4.288, 5.722, 13.339], [3.202, 2.968, 13.484], [4.965, 3.997, 14.151], [2.402, 0.144, 14.051], [1.73, 5.074, 14.581], [4.059, 1.39, 14.502], [0.817, 2.331, 15.043], [4.976, 7.226, 15.441], [1.726, 0.748, 15.996], [4.14, 4.551, 16.01], [3.476, 1.866, 16.465], [0.916, 5.644, 16.421], [2.664, 6.731, 16.892], [1.399, 3.821, 17.365], [3.147, 4.908, 17.837], [0.584, 1.134, 17.793], [4.959, 6.002, 18.247], [2.335, 2.25, 18.264], [4.12, 3.324, 18.817], [3.25, 0.671, 19.214], [5.043, 1.609, 19.76], [2.334, 5.48, 19.676], [1.664, 2.857, 20.209], [4.136, 6.556, 20.107]]}}, {"contact_face": "(110)", "contact_strains_percent": [5.3, 1.0], "area_angstrom2": 50.7, "formula": "C152H16Mo35N20", "electron_barrier_eV": 4.79, "hole_barrier_eV": 0.51, "rough_electron_barriers_at_the_semiconductors_upper_and_lower_faces_from_the_field_in_its_middle_eV": [4.84, 4.74], "k_mesh": [6, 4, 1], "largest_force_eV_per_angstrom": 0.186, "relaxation_settled": false, "thickest_mixed_layer_angstrom": 0.0, "contact_atoms": 55, "contact_atoms_over_3.6_angstrom_from_the_semiconductors": 49, "structure_from_the_learned_potential": {"lattice_angstrom": [[-5.035, 0.0, 0.0], [-2.518, -10.071, 0.0], [-2.331, -3.865, 35.362]], "species": ["Mo", "Mo", "Mo", "Mo", "N", "N", "Mo", "Mo", "Mo", "N", "N", "Mo", "Mo", "Mo", "N", "N", "H", "H", "H", "H", "H", "H", "H", "H", "C", "C", "C", "C", "C", "C", "C", "C", "C", "C", "C", "C", "C", "C", "C", "C", "C", "C", "C", "C", "C", "C", "C", "C", "C", "C", "C", "C", "C", "C", "C", "C", "C", "C", "C", "C", "C", "C", "C", "C", "C", "C", "C", "C", "C", "C", "C", "C", "C", "C", "C", "C", "C", "C", "C", "C", "C", "C", "C", "C", "C", "C", "C", "C", "C", "C", "C", "C", "C", "C", "C", "C", "C", "C", "C", "C", "C", "C", "C", "C", "C", "C", "C", "C", "C", "C", "C", "C", "C", "C", "C", "C", "C", "C", "C", "C", "C", "C", "C", "C", "C", "C", "C", "C", "C", "C", "C", "C", "C", "C", "C", "C", "C", "C", "C", "C", "C", "C", "C", "C", "C", "C", "C", "C", "C", "C", "C", "C", "C", "C", "C", "C", "C", "C", "C", "C", "C", "C", "C", "C", "C", "C", "C", "C", "C", "C", "C", "C", "C", "C", "C", "C", "H", "H", "H", "H", "H", "H", "H", "H", "N", "N", "Mo", "Mo", "Mo", "Mo", "N", "N", "Mo", "N", "N", "Mo", "Mo", "Mo", "Mo", "Mo", "Mo", "Mo", "Mo", "N", "N", "N", "N", "Mo", "Mo", "Mo", "Mo", "Mo", "Mo", "Mo", "Mo", "N", "N", "N", "N", "Mo", "Mo", "Mo", "Mo"], "cartesian_positions_angstrom": [[-2.514, -2.514, -14.15], [-5.378, -4.912, -14.133], [-3.643, -7.519, -14.12], [-4.307, 0.126, -14.152], [-1.962, -6.238, -14.064], [-0.88, -1.226, -14.11], [-4.713, -2.54, -12.603], [-6.159, -7.6, -12.668], [-4.205, -9.883, -12.706], [-3.315, -1.101, -12.682], [-4.548, -6.281, -12.595], [-3.126, -4.848, -12.685], [-3.634, -7.664, -11.442], [-6.753, -9.828, -11.467], [-3.992, -3.71, -11.415], [-5.167, -8.781, -11.1], [-1.256, -5.011, -8.949], [-3.774, -2.55, -8.949], [-1.26, -2.545, -8.945], [-6.301, -7.586, -8.939], [-3.768, -10.033, -8.943], [-3.778, -5.01, -8.951], [-6.292, -10.06, -8.93], [-3.75, -7.572, -8.938], [-1.258, -4.584, -7.942], [-1.254, -2.966, -7.938], [-3.781, -4.588, -7.944], [-3.775, -2.969, -7.941], [-6.293, -8.003, -7.93], [-3.772, -9.624, -7.926], [-6.292, -9.621, -7.919], [-3.772, -8.013, -7.922], [-5.038, -4.942, -7.131], [-2.518, -4.941, -7.134], [-2.517, -2.614, -7.131], [-5.034, -2.614, -7.13], [-5.032, -7.652, -7.124], [-5.032, -9.984, -7.12], [-2.517, -9.981, -7.122], [-2.517, -7.647, -7.12], [-2.518, -6.291, -6.314], [-5.033, -6.295, -6.316], [-2.514, -1.266, -6.312], [-5.03, -1.265, -6.311], [-2.522, -3.78, -6.142], [-5.039, -3.779, -6.143], [-5.036, -8.815, -6.136], [-2.521, -8.813, -6.133], [-6.292, -6.292, -5.39], [-1.255, -1.261, -5.386], [-3.774, -1.265, -5.382], [-3.778, -6.29, -5.385], [-3.781, -3.778, -5.288], [-3.781, -8.813, -5.287], [-1.262, -3.779, -5.296], [-6.292, -8.81, -5.286], [-1.261, -0.012, -4.453], [-6.29, -5.044, -4.451], [-6.293, -7.541, -4.448], [-3.778, -7.543, -4.452], [-3.779, -5.045, -4.447], [-3.778, -2.513, -4.444], [-1.26, -2.51, -4.453], [-3.777, -0.012, -4.447], [-5.036, -10.071, -3.561], [-5.036, -7.553, -3.561], [-5.036, -5.036, -3.561], [-2.518, -10.071, -3.561], [-2.518, -7.553, -3.561], [-2.518, -5.036, -3.561], [-2.518, -2.518, -3.561], [-5.036, -2.518, -3.561], [-5.036, -8.812, -2.67], [-5.036, -6.294, -2.67], [-5.036, -3.777, -2.67], [-2.518, -8.812, -2.67], [-2.518, -6.294, -2.67], [-2.518, -3.777, -2.67], [-2.518, -1.259, -2.67], [-5.036, -1.259, -2.67], [-1.259, -1.259, -1.78], [-3.777, -8.812, -1.78], [-3.777, -6.294, -1.78], [-3.777, -1.259, -1.78], [-6.294, -8.812, -1.78], [-6.294, -6.294, -1.78], [-1.259, -3.777, -1.78], [-3.777, -3.777, -1.78], [-3.777, -10.071, -0.89], [-3.777, -7.553, -0.89], [-3.777, -5.036, -0.89], [-3.777, 0.0, -0.89], [-6.294, -7.553, -0.89], [-6.294, -5.036, -0.89], [-1.259, -2.518, -0.89], [-3.777, -2.518, -0.89], [-5.036, -2.518, 0.0], [-2.518, -10.071, 0.0], [-2.518, -7.553, 0.0], [-2.518, -2.518, 0.0], [-5.036, -10.071, 0.0], [-5.036, -7.553, 0.0], [-5.036, -5.036, 0.0], [-2.518, -5.036, 0.0], [-5.036, -1.259, 0.89], [-2.518, -8.812, 0.89], [-2.518, -6.294, 0.89], [-2.518, -1.259, 0.89], [-5.036, -8.812, 0.89], [-5.036, -6.294, 0.89], [-5.036, -3.777, 0.89], [-2.518, -3.777, 0.89], [-3.777, -3.777, 1.78], [-3.777, -1.259, 1.78], [-6.294, -8.812, 1.78], [-1.259, -3.777, 1.78], [-1.259, -1.259, 1.78], [-3.777, -8.812, 1.78], [-3.777, -6.294, 1.78], [-6.294, -6.294, 1.78], [-3.777, -2.518, 2.67], [-6.294, -10.071, 2.67], [-6.294, -7.553, 2.67], [-1.259, -2.518, 2.67], [-3.777, -10.071, 2.67], [-3.777, -7.553, 2.67], [-3.777, -5.036, 2.67], [-1.259, -5.036, 2.67], [-2.518, -5.036, 3.561], [-2.518, -2.518, 3.561], [-5.036, -10.071, 3.561], [-5.036, -5.036, 3.561], [-5.036, -2.518, 3.561], [-2.518, -10.071, 3.561], [-2.518, -7.553, 3.561], [-5.036, -7.553, 3.561], [-2.519, -8.813, 4.451], [-5.037, -8.815, 4.447], [-5.032, -1.258, 4.451], [-2.524, -1.26, 4.45], [-5.038, -6.292, 4.448], [-2.513, -6.292, 4.45], [-5.031, -3.778, 4.448], [-2.527, -3.777, 4.452], [-1.261, -1.26, 5.294], [-1.259, -3.779, 5.292], [-3.779, -8.786, 5.325], [-6.293, -6.313, 5.328], [-6.296, -8.842, 5.347], [-3.777, -6.266, 5.35], [-3.776, -1.261, 5.385], [-3.78, -3.77, 5.395], [-1.261, -2.521, 6.141], [-3.781, -10.063, 6.145], [-6.291, -5.039, 6.15], [-6.291, -7.633, 6.223], [-3.781, -7.476, 6.225], [-3.776, -0.008, 6.31], [-3.778, -5.024, 6.31], [-3.78, -2.512, 6.318], [-5.034, -7.56, 7.134], [-2.522, -7.56, 7.135], [-4.942, -10.068, 7.131], [-2.617, -10.068, 7.13], [-2.422, -2.519, 7.124], [-5.138, -2.516, 7.13], [-5.129, -5.031, 7.128], [-2.426, -5.03, 7.129], [-2.081, -6.303, 7.921], [-5.473, -6.305, 7.936], [-5.487, -3.776, 7.944], [-4.6, -8.801, 7.945], [-2.068, -1.263, 7.938], [-2.959, -8.801, 7.949], [-2.071, -3.775, 7.94], [-0.45, -1.258, 7.938], [-2.495, -1.252, 8.945], [-5.016, -8.814, 8.956], [-2.52, -6.287, 8.949], [-5.057, -3.778, 8.948], [-5.061, -6.277, 8.948], [-2.498, -3.764, 8.947], [-5.049, -1.247, 8.939], [-2.54, -8.825, 8.959], [-5.47, -4.937, 11.077], [-6.669, -9.898, 11.216], [-1.963, -6.142, 11.28], [-4.298, -5.923, 12.308], [-2.47, -8.757, 12.587], [-3.587, -1.03, 12.415], [-5.979, -7.352, 12.449], [-4.916, -2.475, 12.48], [-1.353, -3.853, 12.556], [-2.388, -2.446, 13.869], [-3.658, -7.441, 13.884], [-4.035, -3.738, 13.92], [-1.984, -6.188, 13.923], [-5.275, -8.737, 13.957], [-0.727, -1.162, 13.95], [-2.622, -8.701, 15.358], [-1.373, -3.662, 15.328], [-4.612, -6.346, 15.394], [-3.418, -1.287, 15.373], [-2.988, -4.998, 15.458], [-4.301, -9.999, 15.4], [-5.487, -4.923, 16.837], [-6.757, -9.933, 16.832], [-5.153, -8.575, 16.765], [-3.896, -3.566, 16.767], [-1.997, -6.309, 16.873], [-0.739, -1.272, 16.8], [-3.465, -1.182, 18.285], [-4.726, -6.213, 18.313], [-2.823, -8.969, 18.415], [-1.573, -3.914, 18.345], [-6.253, -7.624, 18.356], [-5.022, -2.558, 18.309], [-3.728, -7.552, 19.807], [-2.403, -2.429, 19.69], [-0.767, -1.135, 19.786], [-2.09, -6.193, 19.761], [-5.374, -8.879, 19.828], [-3.978, -3.762, 19.82]]}, "structure_relaxed_in_r2scan": {"lattice_angstrom": [[-5.035, 0.0, 0.0], [-2.518, -10.071, 0.0], [-2.143, -3.787, 35.335]], "species": ["Mo", "Mo", "Mo", "Mo", "N", "N", "Mo", "Mo", "Mo", "N", "N", "Mo", "Mo", "Mo", "N", "N", "H", "H", "H", "H", "H", "H", "H", "H", "C", "C", "C", "C", "C", "C", "C", "C", "C", "C", "C", "C", "C", "C", "C", "C", "C", "C", "C", "C", "C", "C", "C", "C", "C", "C", "C", "C", "C", "C", "C", "C", "C", "C", "C", "C", "C", "C", "C", "C", "C", "C", "C", "C", "C", "C", "C", "C", "C", "C", "C", "C", "C", "C", "C", "C", "C", "C", "C", "C", "C", "C", "C", "C", "C", "C", "C", "C", "C", "C", "C", "C", "C", "C", "C", "C", "C", "C", "C", "C", "C", "C", "C", "C", "C", "C", "C", "C", "C", "C", "C", "C", "C", "C", "C", "C", "C", "C", "C", "C", "C", "C", "C", "C", "C", "C", "C", "C", "C", "C", "C", "C", "C", "C", "C", "C", "C", "C", "C", "C", "C", "C", "C", "C", "C", "C", "C", "C", "C", "C", "C", "C", "C", "C", "C", "C", "C", "C", "C", "C", "C", "C", "C", "C", "C", "C", "C", "C", "C", "C", "C", "C", "H", "H", "H", "H", "H", "H", "H", "H", "N", "N", "Mo", "Mo", "Mo", "Mo", "N", "N", "Mo", "N", "N", "Mo", "Mo", "Mo", "Mo", "Mo", "Mo", "Mo", "Mo", "N", "N", "N", "N", "Mo", "Mo", "Mo", "Mo", "Mo", "Mo", "Mo", "Mo", "N", "N", "N", "N", "Mo", "Mo", "Mo", "Mo"], "cartesian_positions_angstrom": [[-2.435, -2.462, -14.184], [-5.389, -4.952, -14.163], [-3.666, -7.569, -14.181], [-4.167, 0.149, -14.18], [-1.999, -6.256, -14.101], [-0.774, -1.184, -14.12], [-4.656, -2.532, -12.644], [-6.183, -7.585, -12.727], [-4.151, -9.906, -12.75], [-3.29, -1.09, -12.66], [-4.518, -6.339, -12.629], [-3.15, -4.9, -12.653], [-3.595, -7.678, -11.432], [-6.705, -9.81, -11.449], [-3.907, -3.71, -11.438], [-5.127, -8.78, -11.103], [-1.258, -5.01, -8.961], [-3.774, -2.557, -8.958], [-1.254, -2.547, -8.959], [-6.3, -7.572, -8.956], [-3.769, -10.043, -8.95], [-3.774, -5.001, -8.961], [-6.295, -10.06, -8.946], [-3.769, -7.554, -8.95], [-1.258, -4.589, -7.952], [-1.256, -2.967, -7.949], [-3.774, -4.589, -7.949], [-3.772, -2.967, -7.946], [-6.296, -7.996, -7.947], [-3.771, -9.62, -7.94], [-6.295, -9.619, -7.932], [-3.773, -7.998, -7.935], [-5.034, -4.945, -7.142], [-2.516, -4.946, -7.139], [-2.514, -2.611, -7.136], [-5.033, -2.611, -7.138], [-5.038, -7.637, -7.137], [-5.031, -9.983, -7.134], [-2.516, -9.984, -7.129], [-2.514, -7.639, -7.133], [-2.516, -6.291, -6.323], [-5.035, -6.29, -6.324], [-2.512, -1.262, -6.326], [-5.033, -1.264, -6.324], [-2.517, -3.78, -6.146], [-5.038, -3.779, -6.148], [-5.035, -8.81, -6.146], [-2.518, -8.81, -6.142], [-6.293, -6.293, -5.395], [-1.255, -1.263, -5.395], [-3.772, -1.26, -5.399], [-3.775, -6.294, -5.396], [-3.778, -3.777, -5.297], [-3.777, -8.815, -5.292], [-1.259, -3.778, -5.294], [-6.294, -8.812, -5.292], [-1.259, -0.013, -4.451], [-6.294, -5.044, -4.45], [-6.294, -7.542, -4.451], [-3.777, -7.545, -4.452], [-3.777, -5.044, -4.452], [-3.777, -2.509, -4.453], [-1.259, -2.512, -4.45], [-3.776, -0.012, -4.452], [-5.036, -10.071, -3.561], [-5.036, -7.553, -3.561], [-5.036, -5.036, -3.561], [-2.518, -10.071, -3.561], [-2.518, -7.553, -3.561], [-2.518, -5.036, -3.561], [-2.518, -2.518, -3.561], [-5.036, -2.518, -3.561], [-5.036, -8.812, -2.67], [-5.036, -6.294, -2.67], [-5.036, -3.777, -2.67], [-2.518, -8.812, -2.67], [-2.518, -6.294, -2.67], [-2.518, -3.777, -2.67], [-2.518, -1.259, -2.67], [-5.036, -1.259, -2.67], [-1.259, -1.259, -1.78], [-3.777, -8.812, -1.78], [-3.777, -6.294, -1.78], [-3.777, -1.259, -1.78], [-6.294, -8.812, -1.78], [-6.294, -6.294, -1.78], [-1.259, -3.777, -1.78], [-3.777, -3.777, -1.78], [-3.777, -10.071, -0.89], [-3.777, -7.553, -0.89], [-3.777, -5.036, -0.89], [-3.777, 0.0, -0.89], [-6.294, -7.553, -0.89], [-6.294, -5.036, -0.89], [-1.259, -2.518, -0.89], [-3.777, -2.518, -0.89], [-5.036, -2.518, 0.0], [-2.518, -10.071, 0.0], [-2.518, -7.553, 0.0], [-2.518, -2.518, 0.0], [-5.036, -10.071, 0.0], [-5.036, -7.553, 0.0], [-5.036, -5.036, 0.0], [-2.518, -5.036, 0.0], [-5.036, -1.259, 0.89], [-2.518, -8.812, 0.89], [-2.518, -6.294, 0.89], [-2.518, -1.259, 0.89], [-5.036, -8.812, 0.89], [-5.036, -6.294, 0.89], [-5.036, -3.777, 0.89], [-2.518, -3.777, 0.89], [-3.777, -3.777, 1.78], [-3.777, -1.259, 1.78], [-6.294, -8.812, 1.78], [-1.259, -3.777, 1.78], [-1.259, -1.259, 1.78], [-3.777, -8.812, 1.78], [-3.777, -6.294, 1.78], [-6.294, -6.294, 1.78], [-3.777, -2.518, 2.67], [-6.294, -10.071, 2.67], [-6.294, -7.553, 2.67], [-1.259, -2.518, 2.67], [-3.777, -10.071, 2.67], [-3.777, -7.553, 2.67], [-3.777, -5.036, 2.67], [-1.259, -5.036, 2.67], [-2.518, -5.036, 3.561], [-2.518, -2.518, 3.561], [-5.036, -10.071, 3.561], [-5.036, -5.036, 3.561], [-5.036, -2.518, 3.561], [-2.518, -10.071, 3.561], [-2.518, -7.553, 3.561], [-5.036, -7.553, 3.561], [-2.519, -8.813, 4.45], [-5.037, -8.812, 4.452], [-5.026, -1.259, 4.453], [-2.527, -1.259, 4.453], [-5.036, -6.294, 4.451], [-2.52, -6.294, 4.449], [-5.027, -3.777, 4.454], [-2.528, -3.777, 4.451], [-1.259, -1.256, 5.296], [-1.261, -3.78, 5.296], [-3.778, -8.787, 5.328], [-6.297, -6.32, 5.327], [-6.297, -8.844, 5.354], [-3.777, -6.265, 5.354], [-3.777, -1.266, 5.398], [-3.776, -3.772, 5.397], [-1.26, -2.518, 6.148], [-3.778, -10.062, 6.152], [-6.296, -5.046, 6.153], [-6.294, -7.632, 6.23], [-3.779, -7.474, 6.232], [-3.779, -0.009, 6.317], [-3.78, -5.029, 6.317], [-3.776, -2.52, 6.326], [-5.038, -7.557, 7.138], [-2.521, -7.554, 7.138], [-4.948, -10.071, 7.135], [-2.61, -10.072, 7.137], [-2.429, -2.519, 7.14], [-5.126, -2.52, 7.135], [-5.127, -5.035, 7.138], [-2.434, -5.034, 7.139], [-2.078, -6.303, 7.938], [-5.463, -6.307, 7.949], [-5.481, -3.775, 7.951], [-4.601, -8.805, 7.949], [-2.072, -1.258, 7.948], [-2.954, -8.802, 7.948], [-2.068, -3.778, 7.95], [-0.449, -1.262, 7.948], [-2.503, -1.257, 8.953], [-5.011, -8.834, 8.962], [-2.558, -6.284, 8.951], [-5.06, -3.775, 8.957], [-5.044, -6.28, 8.958], [-2.499, -3.775, 8.958], [-5.059, -1.258, 8.953], [-2.542, -8.833, 8.959], [-5.366, -5.002, 11.099], [-6.667, -9.929, 11.169], [-1.888, -6.221, 11.127], [-4.145, -5.967, 12.296], [-2.309, -8.702, 12.422], [-3.467, -1.052, 12.387], [-5.859, -7.29, 12.422], [-4.802, -2.478, 12.473], [-1.241, -3.881, 12.452], [-2.284, -2.415, 13.819], [-3.486, -7.434, 13.818], [-3.899, -3.705, 13.872], [-1.833, -6.087, 13.897], [-5.164, -8.695, 13.884], [-0.6, -1.191, 13.924], [-2.457, -8.638, 15.308], [-1.241, -3.612, 15.293], [-4.445, -6.305, 15.351], [-3.232, -1.24, 15.296], [-2.836, -4.964, 15.424], [-4.141, -9.926, 15.327], [-5.383, -4.965, 16.787], [-6.599, -9.878, 16.79], [-4.984, -8.532, 16.726], [-3.806, -3.581, 16.712], [-1.94, -6.337, 16.81], [-0.6, -1.229, 16.709], [-3.24, -1.084, 18.244], [-4.471, -6.141, 18.306], [-2.644, -8.888, 18.339], [-1.384, -3.837, 18.279], [-6.05, -7.548, 18.311], [-4.828, -2.467, 18.232], [-3.532, -7.501, 19.811], [-2.263, -2.426, 19.63], [-0.602, -1.128, 19.744], [-1.885, -6.145, 19.74], [-5.195, -8.823, 19.771], [-3.899, -3.739, 19.745]]}}], "run_times": ["structure search with the learned potential PET-MAD, 2 runs (172 to 223 atoms): 1,098 to 1,159 s each on 16 vCPUs (Intel Xeon).", "r²SCAN relaxation, 2 runs (172 to 223 atoms): 349 to 1,041 s each on 16 vCPUs (AMD EPYC).", "r²SCAN single point, 2 runs (172 to 223 atoms): 303 to 1,025 s each on 16 vCPUs (AMD EPYC, Intel Xeon)."]}